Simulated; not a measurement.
{"fragment": "MoBr4", "formula": "MoBr4", "covered_by": "H*, 9 in the cell, or 7.3 a nm²", "face": "tetragonal MoSi₂(112)", "about": "Part of a network of reactions for the thermal atomic layer deposition of MoSi2 on itself. The slab was cut from the crystal at rev-vdW-DF2's lattice (a = 3.215, c = 7.867 Å), and is 8.3 Å thick, with its lowest 57% of atoms held and Si outermost. In rev-vdW-DF2 it had the lowest surface energy of 19 endings of 9 low-index faces that aren't polar, each in its smallest cell, at chemical potentials midway between those of the film's equilibria with its two neighbouring solids. In rev-vdW-DF2's tests of this slab with Cl, CO and an adatom, a finer k-mesh than the energies' moved an energy of adsorption by up to 0.02 eV (1.8%), a wider cell (where the site was the same) by 0.03 eV (2.3%), and more held layers by 0.09 eV (7.4%), where the percentages are of those energies' mean size. Its outer atoms shift off their symmetric places, in patterns that lie within 0.02 eV a cell of one another. The film is taken to be this form of the crystal, though it may grow in another, or be amorphous.", "method": "Plane-wave PAW DFT in our DFT code. rev-vdW-DF2 made the structures and vibrations, from starts that learned potentials proposed, and r²SCAN+rVV10, optB88-vdW and RPBE are single points on those structures. optB88-vdW is close kin to rev-vdW-DF2, so their agreement shows little. RPBE has no dispersion, so it binds large fragments too weakly, to the slab and to each other. A star marks what is adsorbed. Energies are electronic, with no zero-point energy unless they say so. PET-MAD ran with D3 dispersion. The slab is Mo24Si60, with its lowest 48 atoms held, in a cell of 1.24 nm² by 27.5 Å, with a dipole correction. Its k-mesh is 2×2 shifted for structures and 3×3 for energies, which are extrapolated from a Gaussian smearing of 0.2 eV. Each energy had a search for lower electronic states. rev-vdW-DF2's also tested for a magnet, and the other methods have spin only where it found one. In a bond or a structure the slab's atoms are marked (s) and the layer's (l), and z is from the slab's highest atom under the layer alone. Atoms count as bonded within 1.22 times the sum of their covalent radii plus 0.1 Å, and hollows of different stacking aren't told apart. Wavenumbers are with the slab held still, so by the reduced mass the stretch of a bond to one of its atoms is too low, by up to about half where that atom is much the lighter. The layer is held still too, so the stretch of a heavy atom's bond to one of its light atoms can be several times too low. The layer's copies are spectators, and whatever the equation names is added to them. Every structure has that same count, which stay whole on the slab but are arranged anew, and its energy is taken against the layer alone, as its own search arranged it, which needn't be the lowest way. What is added can squeeze the spectators into the rest of a small cell, which can cost more than on a wide face at this coverage. Only a metal atom that is added, bare or in a complex, may bond to spectators, and not if one of its ligands is their like. Any other bond to one counts as another species, and so as another step. Whether such a layer would form, or last at a process's temperature, isn't tested here.", "the_layer_alone_in_rev-vdW-DF2": {"copies_by_their_bonds": {"H to 1 Si": 6, "H to 1 Mo and 1 Si": 3}}, "known_errors": ["Against 9 binding energies of H, O and small molecules on Ru, Rh and Ir, derived from measurements, the mean absolute error was 0.33 eV (29% of the mean size) in rev-vdW-DF2, 0.49 (43%) in r²SCAN+rVV10, 0.33 (29%) in optB88-vdW and 0.29 (25%) in RPBE. In rev-vdW-DF2, all of them were too strong. RPBE's error is mostly that of NH₃ and two alkanes, which it binds too weakly or not at all. In rev-vdW-DF2, 7 differences between them of over 0.2 eV (0.61 on average) were 25% off, and 100% had the right sign. So rev-vdW-DF2 missed our pass mark (0.2 eV and 25%, with differences under 50% off and 85% right in sign). Trends between faces are barely tested. No measured case had a halogen, a precursor or a large ligand, or was on Mo or a compound.", "In all 26 whole reactions that were checked against tabulated enthalpies (of metal halides, carbonyls and RuO₄), all four methods put the way from the gaseous precursor to the film too far uphill, by a mean 1.6 to 1.9 eV a molecule (47% to 57% of the mean size). Their spread doesn't show this error, and how it's shared among the steps is unknown.", "That check is of clean faces. Among spectators only two values were checked, water's binding among O on Ru and CO's barrier to burning among O on Rh (with 0.44 of a layer, against the measured 0.5), and the mean absolute error was 0.18 eV (20% of the mean size) in rev-vdW-DF2, 0.33 (37%) in r²SCAN+rVV10, 0.18 (21%) in optB88-vdW and 0.27 (30%) in RPBE. These are too few for a pass.", "A lower arrangement may exist. A fragment that is no step's reactant has seldom had such a start.", "Of 161 random states and tops on covered faces, a search twice as long from another seed found one lower by over 0.1 eV for 29 (18%), by 1.12 eV at most, and only a higher one for 25. It found one for 1 of the 2 that had none.", "In 14 random cases with no spin in the narrower cells, VASP's r²SCAN+rVV10 gave the saddles' heights over their two ends within 0.008 eV of this program's on average (1.0% of their mean size), and 0.04 eV at worst."], "search": "The learned potential PET-MAD relaxed 56 starts, and then 32 changes to the lowest. The starts brought the free molecule down onto the layer or into a hole in it, or took its poses from the clean face, so a lower form may lie behind a barrier. Another learned potential relaxed the lowest again. DFT relaxed 6 of the proposed structures.", "reaction": "MoBr4(g) → MoBr4*", "its_energy_eV": {"covered": {"rev-vdW-DF2": -1.87, "r²SCAN+rVV10": -1.85, "optB88-vdW": -1.74, "RPBE": 0.06, "range": "1.93 eV, 140% of their mean size (0.13 eV without RPBE)", "signs": "differ, but only by RPBE's"}, "clean": {"rev-vdW-DF2": -2.99, "r²SCAN+rVV10": -3.01, "optB88-vdW": -2.96, "RPBE": -1.37}}, "rise_from_the_clean_face_eV": {"rev-vdW-DF2": 1.12, "r²SCAN+rVV10": 1.16, "optB88-vdW": 1.23, "RPBE": 1.43, "range": "0.31 eV, 25% of their mean size (0.11 eV without RPBE)", "signs": "agree"}, "entrance": "PET-MAD pressed the molecule through the layer onto the slab and lifted it off in several ways, and DFT relaxed only the highest point of the lowest one or two, with the height of its centre held and springs that keep its bonds from stretching far, which can raise it. A point whose layer then moved by over 0.8 Å is passed over, so the easiest way in may be lower. It lay 3.9 Å from the slab, and at -0.41 eV against the free molecule in rev-vdW-DF2. So no clear barrier over the gas was seen, but the potential may hide one further in. The layer moved by up to 0.3 Å in that relaxation, so a point further in may lie higher.", "in_rev-vdW-DF2": {"bonded": "Mo to 1 Mo and 2 Si; Br to 1 Si (×3)", "bonded_on_the_clean_face": "Mo to 1 Mo and 2 Si; Br to 1 Si (×4)", "bonds_to_the_slab_Å": {"Mo1–Si(s)": [2.41, 2.56], "Mo1–Mo(s)": [3.27], "Br2–Si(s)": [2.49], "Br3–Si(s)": [2.87], "Br4–Si(s)": [2.44]}, "own_bonds_Å": {"Mo1–Br2": 2.67, "Mo1–Br3": 2.58, "Mo1–Br4": 2.79, "Mo1–Br5": 2.48}, "bader_charge_e": -1.03, "bader_charges_e": {"Mo1": 0.87, "Br2": -0.51, "Br3": -0.46, "Br4": -0.51, "Br5": -0.42}, "work_function_eV": {"the_layer_alone": 4.85, "with_it": 5.06}, "moment_of_the_cell_μB": 1.08, "to_the_nearest_spectators_Å": ["Br5–H(l) 2.78", "Br4–H(l) 2.93", "Br3–H(l) 3.14"], "structure_Å": "Mo1 0.00 0.00 1.63; Br2 -2.25 -1.35 2.16; Br3 1.11 -2.29 2.07; Br4 -1.15 2.48 2.19; Br5 1.81 1.03 2.97; Mo(s) -0.08 -1.35 -1.35; Si(s) -0.97 0.89 -0.56; Si(s) 1.67 0.19 -0.09; Si(s) -2.03 -2.31 -0.12; Si(s) 2.23 -2.20 -0.57; Si(s) -1.34 3.18 -0.13; H(l) 2.78 1.65 0.44; H(l) -0.74 4.76 0.40; H(l) -0.22 -4.50 0.29"}, "doubts": ["Some of these results are doubtful; see the notes after them."], "notes_on_the_results": {"doubts": ["MoBr4*, with the layer, moves an atom of the slab by about 1.05 Å, so it doesn't simply lie on the face as that was cut.", "On PET-MAD 24 of 112 starts of MoBr4* on the clean face broke up, so it may split as it lands. Its state is only the lowest that stayed whole."]}, "run_times": ["a search for a fragment's layers with the learned potential PET-MAD (113 atoms): 2,880 s on 16 vCPUs (AMD EPYC).", "anneals by molecular dynamics, and relaxations with a learned potential, and not DFT (93 atoms): 134 s on one shared H100.", "relaxations with a learned potential, and not DFT, 2 runs (93 to 98 atoms): 2 to 3 s each on one shared H100.", "rev-vdW-DF2 relaxation of a slab in our DFT code, 11 runs (93 to 98 atoms): 46 to 885 s each on 16 vCPUs (AMD EPYC, Intel Xeon).", "rev-vdW-DF2 single point on a slab in our DFT code, with a search for lower electronic states, 8 runs (93 to 98 atoms): 30 to 998 s each on 16 vCPUs (AMD EPYC, Intel Xeon).", "a search for a fragment's poses with the learned potential PET-MAD (89 atoms): 1,270 s on 16 vCPUs (AMD EPYC).", "a search for a fragment's poses among spectators with the learned potential PET-MAD (98 atoms): 778 s on 16 vCPUs (AMD EPYC).", "r²SCAN+rVV10 single point on a slab in our DFT code, with a search for lower electronic states, 4 runs (93 to 98 atoms): 132 to 981 s each on 16 vCPUs (AMD EPYC, Intel Xeon).", "optB88-vdW single point on a slab in our DFT code, with a search for lower electronic states, 4 runs (93 to 98 atoms): 60 to 614 s each on 16 vCPUs (AMD EPYC, Intel Xeon).", "RPBE single point on a slab in our DFT code, with a search for lower electronic states, 4 runs (93 to 98 atoms): 61 to 552 s each on 16 vCPUs (Intel Xeon).", "rev-vdW-DF2 force constants of an adsorbate by finite differences in our DFT code (98 atoms): 712 s on 16 vCPUs (AMD EPYC).", "rev-vdW-DF2 relaxation with a molecule's height held in our DFT code, with the learned potential PET-MAD choosing the steps, 2 runs (98 atoms): 266 to 502 s each on 16 vCPUs (Intel Xeon)."]}